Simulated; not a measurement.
{"formula": "Ag5Zn3", "space_group": "P4/mmm", "property": "relaxed structure and formation energy", "method": {"name": "r²SCAN", "program": "dft", "known_error": "On alloys and other crystals with few anions or none in our tests, it missed measured formation enthalpies by 0.05 eV per atom and volumes by 1.5% on average. Its competing phases and elements may have used any of our builds. Put on one zero, their energies agreed within 0.13 meV per atom in nine of ten, but about one magnetic run in fifty ended in another state."}, "notes": ["A learned potential took the relaxation's first steps, and DFT finished it. No distortion of lower symmetry was looked for, except any that an order of spins or orbitals brings, so the crystal may be unstable against one.", "The hull is built from a list of measured and predicted phases of these elements, in the same method. Most of those were relaxed by a learned potential and then loosely by DFT, which in a few left the potential's cell as it was.", "In our tests the cohesive energies of 22 transition metals missed by 0.4 eV per atom on average, and a compound carries its elements' errors in proportion.", "The states at the Fermi level are averaged over about 0.1 eV.", "A label such as Ag1 counts that element's sites, in the structure's order.", "The formation energy is relative to fcc Ag and hcp Zn.", "Our list of phases has no other structure of this formula, so none was compared."], "values": {"formation_energy_eV_per_atom": -0.027, "energy_above_hull_meV_per_atom": 14, "cohesive_energy_eV_per_atom": 2.37, "band_gap_eV": 0.0, "states_at_fermi_level_per_eV_per_atom": 0.27, "unenhanced_sommerfeld_coefficient_mJ_per_K2_per_mol_of_atoms": 0.63, "density_g_per_cm3": 9.55, "volume_Å3_per_atom": 15.98, "magnetic_order": "none", "dimensions_of_bonding": 3, "is_polar": false, "nearest_neighbours_Å": {"Ag–Zn": 2.72}, "neighbours": {"Ag1": "8 Zn at 2.74 Å and 4 Ag at 2.96 Å [cuboctahedron]", "Ag2": "4 Zn at 2.72 Å and 8 Ag (4 at 2.91 and 4 at 2.96 Å) [cuboctahedron]", "Ag3": "4 Zn at 2.73 Å and 8 Ag (4 at 2.91 and 4 at 2.96 Å) [cuboctahedron]", "Zn1": "8 Ag at 2.73 Å and 4 Zn at 2.96 Å [cuboctahedron]", "Zn2": "8 Ag (4 at 2.72 and 4 at 2.74 Å) and 4 Zn at 2.96 Å [cuboctahedron]"}, "lowest_mixture_of_other_formulas": [{"formula": "Ag2Zn", "space_group": "P-62m", "share_of_atoms": 0.797, "formation_energy_eV_per_atom": -0.038, "structure_is_from": "Alexandria"}, {"formula": "Ag6Zn7", "space_group": "R-3m", "share_of_atoms": 0.203, "formation_energy_eV_per_atom": -0.052, "structure_is_from": "Alexandria"}], "energy_above_that_mixture_meV_per_atom": 14}, "structure": {"cell": {"a": 2.961, "c": 14.579}, "sites": [["Ag", "1a", 0, 0, 0], ["Ag", "2g", 0, 0, 0.2412], ["Ag", "2h", 0.5, 0.5, 0.3801], ["Zn", "1b", 0, 0, 0.5], ["Zn", "2h", 0.5, 0.5, 0.1217]], "relaxed_in": "r²SCAN", "before_relaxation": {"source": "a calculated one from the Alexandria database", "space_group": "P4/mmm", "cell": {"a": 2.995, "c": 14.792}, "sites": [["Ag", "1a", 0, 0, 0], ["Ag", "2g", 0, 0, 0.2419], ["Ag", "2h", 0.5, 0.5, 0.3802], ["Zn", "1b", 0, 0, 0.5], ["Zn", "2h", 0.5, 0.5, 0.1225]]}}, "notes_on_the_results": {"notes": ["The relaxed crystal is itself among the listed phases, one from Alexandria.", "No lower state came from starting with parallel spins."]}, "run_times": {"relaxation_and_ground_state": ["The learned potential PET-MAD, first guess at the structure, which DFT may not use (8 atoms): 14 s on 4 vCPUs (AMD EPYC).", "r²SCAN single point, 5 runs (8 atoms): from 9 s (64 k-points, spin-polarised) to 46 s (676 k-points) on 4 vCPUs (Intel Xeon), summing to 2.1 min.", "r²SCAN relaxation (8 atoms, 324 k-points, 9 steps): 27 s on 4 vCPUs (Intel Xeon).", "r²SCAN single point with band energies (8 atoms, 507 k-points, bands at 175 k-points): 5 s on 16 vCPUs (Intel Xeon).", "Together these used 13 vCPU-minutes."]}}